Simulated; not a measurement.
{"formula": "C8H24As6BiN2RbS12", "space_group": "R-3", "property": "band gap", "method": {"name": "HSE06, without phonons or spin–orbit coupling, but for the values that name the coupling", "program": "dft", "known_error": "In our tests on 56 compounds of Tl, Pb or Bi, HSE06 without spin–orbit coupling missed the measured gap by 0.5 eV on average, and was usually too wide."}, "notes": ["The change that spin–orbit coupling makes to the gap is from HSE06 made self-consistent with it.", "In our tests on 16 gaps under 4 eV, HSE06 with the coupling was 0.2 eV narrower than measured on average, and it can be 1 eV narrower in an ionic crystal.", "Coordinates of k are in the reciprocal axes of the conventional cell."], "values": {"band_gap_eV": 2.78, "gap_type": "indirect", "valence_top_at": "zone-boundary point k = (0, 0.5, 1)", "conduction_bottom_at": "zone-boundary point k = (0, 0, 1.5)", "least_direct_gap_eV": 3.04, "least_direct_gap_at": "zone-boundary point k = (0, 0, 1.5)", "band_gap_with_spin_orbit_eV": 2.5, "least_direct_gap_with_spin_orbit_eV": 2.72}, "structure": {"cell": {"a": 9.759, "c": 27.915}, "sites": [["Rb", "3a", 0, 0, 0], ["Bi", "3b", 0, 0, 0.5], ["C", "6c", 0, 0, 0.2565], ["C", "18f", 0.0317, 0.1574, 0.672], ["As", "18f", 0.0467, 0.2174, 0.1395], ["N", "6c", 0, 0, 0.3101], ["H", "18f", 0.0212, 0.1149, 0.2442], ["H", "18f", 0.021, 0.153, 0.6332], ["H", "18f", 0.0522, 0.8154, 0.3108], ["H", "18f", 0.088, 0.5725, 0.3495], ["S", "18f", 0.0202, 0.2462, 0.4412], ["S", "18f", 0.048, 0.2308, 0.903]], "relaxed_in": "r²SCAN+rVV10", "starting_structure": "a calculated one from the Materials Project"}, "ground_state": {"method": "r²SCAN+rVV10", "program": "dft", "energy_above_hull_meV_per_atom": 51, "band_gap_eV": 2.28, "band_gap_with_spin_orbit_eV": 2.06, "magnetic_order": "none"}, "run_times": {"this_property": ["HSE06 single point with band energies, 2 runs (54 atoms): 40 s (9 k-points, bands at 2 k-points) and 70 s (16 k-points, bands at 4 k-points) on 16 vCPUs (AMD EPYC).", "HSE06+SOC single point with band energies (54 atoms, 9 k-points, bands at 2 k-points): 3.5 min on 32 vCPUs (AMD EPYC).", "Together these used 2.4 vCPU-hours."]}}